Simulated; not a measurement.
{"material": "amorphous Ga₂O₃ on In₂AsP", "family": "amorphous insulators on silicon, germanium and other cubic channels", "design": {"channel": "In2AsP", "host": "Ga", "guest": null, "share": 0.3, "nitrogen": 0}, "what": "one periodic stack of amorphous Ga₂O₃ and In₂AsP(001), with two interfaces", "formula": "Ga70In48As20O117P20", "method": "A stack is periodic, with two abrupt interfaces on In₂AsP(001), and has no native oxide, interlayer, hydrogen or fixed charge. Both of the channel's faces end in In. The insulator has just enough extra anions to take the electrons of the faces' cut bonds. The channel is an unstrained, ordered cell of eight atoms, and not a random alloy. The insulator was melted and quenched between the faces by the learned potential PET-MAD, with every mass set to 25 u, under restraints that keep the channel whole, its back bonds free of anions, the anions apart and the film unpolarised. Then r²SCAN relaxed it for up to about eight steps at one k-point, with the channel's inner planes held, and lined up the two sides by the potentials at their atoms. The insulator's edges are medians over 6 cells of the glass alone, which PET-MAD quenched and r²SCAN relaxed. They are from PBE0 with 1/ε∞ of exact exchange, in one snapshot of PET-MAD's zero-point and 300 K vibrations. The channel's edges are HSE06's at r²SCAN's lattice, with the valence edge raised as spin–orbit coupling raises r²SCAN's. The code is our DFT code, but for the channel's lattice and spin–orbit shift and the glass's ε∞, which are VASP's.", "check_against_measurements": {"summary": "This method failed its check, against internal photoemission from one group on 12 channels and photoemission from seven groups on silicon. Between channels, a change in the insulator's conduction edge over the channel's valence edge was 0.68 eV off (root mean square), where 0.5 was allowed and predicting no change gives 0.70. A change of insulator was 0.69 eV off for electrons, against 0.64, and 0.87 for holes, against 0.92. Without silica, both were about twice as far off as predicting no change. Against internal photoemission, the conduction edges of insulators other than silica lay 0.5 eV too low on silicon, on average, and 0.5 eV too high on germanium. Barriers for holes were 0.7 eV too high on average, and Al₂O₃'s and HfO₂'s on silicon 0.9 to 2.3 eV too high. Nine of the alloy channels weren't compared, SiGe among them. The channel's gap, which the barrier for electrons subtracts, is unchecked, as are the density, the permittivity and the bonds.", "properties": {}}, "caveats": ["The potential feels no long-range field, and it sets where the ions near the interface end up, and so the interface's dipole. Melting eight pairs again in r²SCAN moved their mean barriers by up to 0.7 eV, and the standard errors leave that out.", "A stack has a gap if r²SCAN gives it over 0.3 eV at its one k-point. The others are averaged in, and the mean is unsound if they are the majority.", "By our own rule, a cell is partly crystallised if its cations' strongest Bragg peak is over half a perfect crystal's. Glassy ones have 0.15 to 0.4 of it, and some lie between.", "The hybrid's gaps of these glasses can miss those of real films by about 2 eV either way. Silica's is 9.9 eV against a measured 8.9 (Afanas'ev and Stesmans, 2000)."], "this_stack": {"electron_barrier_ev": 0.845, "hole_barrier_ev": 3.097, "r2scan_gap_at_one_k_point_ev": 1.196}, "mean_of_all_stacks": {"electron_barrier_ev": 0.741, "hole_barrier_ev": 3.202, "percent_with_a_gap": 100.0}, "partly_crystallised": false, "strongest_bragg_peak_of_the_cations": 0.146, "mean_atom_of_the_channel_faces": {"bonds_to_insulator_anions": 2.5, "bonds_to_insulator_cations": 0.312, "bonds_along_the_face": 0.0, "share_with_under_four_bonds": 0.0}, "largest_force_left_ev_angstrom": 0.09, "quench_ps": 14.4, "structure_from_learned_potential": {"lattice_angstrom": [[12.012, 0.0, 0.0], [0.0, 12.012, 0.0], [0.0, 0.0, 34.148]], "sites_fractional": [["In", 0.0073, 0.0061, 0.4529], ["In", 0.2436, 0.2518, 0.4324], ["In", 0.0401, 0.5374, 0.4342], ["In", 0.2234, 0.7963, 0.4457], ["In", 0.4856, 0.9819, 0.4345], ["In", 0.8234, 0.3159, 0.4459], ["In", 0.4866, 0.4917, 0.4358], ["In", 0.7537, 0.7676, 0.4329], ["P", 0.1325, 0.3865, 0.3917], ["As", 0.3792, 0.1269, 0.393], ["P", 0.1127, 0.895, 0.3938], ["As", 0.363, 0.6402, 0.4003], ["P", 0.6343, 0.3735, 0.3987], ["As", 0.8883, 0.1386, 0.4037], ["P", 0.6264, 0.8845, 0.3914], ["As", 0.8848, 0.6334, 0.3934], ["In", 0.0075, 0.253, 0.3519], ["In", 0.2462, 0.001, 0.3506], ["In", 0.0112, 0.7567, 0.3503], ["In", 0.2586, 0.5117, 0.3508], ["In", 0.5153, 0.257, 0.3521], ["In", 0.7548, 0.0142, 0.3532], ["In", 0.5019, 0.7457, 0.353], ["In", 0.7454, 0.5022, 0.3533], ["P", 0.125, 0.125, 0.3078], ["As", 0.375, 0.375, 0.3078], ["P", 0.125, 0.625, 0.3078], ["As", 0.375, 0.875, 0.3078], ["P", 0.625, 0.125, 0.3078], ["As", 0.875, 0.375, 0.3078], ["P", 0.625, 0.625, 0.3078], ["As", 0.875, 0.875, 0.3078], ["In", 0.004, 0.0, 0.2638], ["In", 0.246, 0.25, 0.2638], ["In", 0.004, 0.5, 0.2638], ["In", 0.246, 0.75, 0.2638], ["In", 0.504, 0.0, 0.2638], ["In", 0.746, 0.25, 0.2638], ["In", 0.504, 0.5, 0.2638], ["In", 0.746, 0.75, 0.2638], ["P", 0.125, 0.375, 0.2198], ["As", 0.375, 0.125, 0.2198], ["P", 0.125, 0.875, 0.2198], ["As", 0.375, 0.625, 0.2198], ["P", 0.625, 0.375, 0.2198], ["As", 0.875, 0.125, 0.2198], ["P", 0.625, 0.875, 0.2198], ["As", 0.875, 0.625, 0.2198], ["In", 0.004, 0.25, 0.1759], ["In", 0.246, 0.0, 0.1759], ["In", 0.004, 0.75, 0.1759], ["In", 0.246, 0.5, 0.1759], ["In", 0.504, 0.25, 0.1759], ["In", 0.746, 0.0, 0.1759], ["In", 0.504, 0.75, 0.1759], ["In", 0.746, 0.5, 0.1759], ["P", 0.125, 0.125, 0.1319], ["As", 0.375, 0.375, 0.1319], ["P", 0.125, 0.625, 0.1319], ["As", 0.375, 0.875, 0.1319], ["P", 0.625, 0.125, 0.1319], ["As", 0.875, 0.375, 0.1319], ["P", 0.625, 0.625, 0.1319], ["As", 0.875, 0.875, 0.1319], ["In", 0.0186, 0.989, 0.0885], ["In", 0.2517, 0.2478, 0.0844], ["In", 0.0077, 0.4895, 0.0853], ["In", 0.242, 0.749, 0.0897], ["In", 0.4974, 0.007, 0.0892], ["In", 0.7521, 0.2495, 0.0864], ["In", 0.511, 0.4875, 0.0867], ["In", 0.7521, 0.7426, 0.0919], ["P", 0.1248, 0.3629, 0.0371], ["As", 0.3816, 0.1185, 0.0365], ["P", 0.118, 0.8513, 0.0425], ["As", 0.3575, 0.6077, 0.0488], ["P", 0.6375, 0.3756, 0.0395], ["As", 0.9, 0.1258, 0.0477], ["P", 0.6227, 0.8679, 0.0547], ["As", 0.857, 0.6089, 0.0457], ["In", 0.0542, 0.1945, 0.9904], ["In", 0.2693, 0.9474, 0.0015], ["In", 0.9522, 0.7328, 0.9951], ["In", 0.2222, 0.5174, 0.9957], ["In", 0.5538, 0.2178, 0.9985], ["In", 0.7616, 0.9832, 0.0183], ["In", 0.4982, 0.7386, 0.0171], ["In", 0.7207, 0.5432, 0.9872], ["O", 0.5438, 0.2497, 0.7928], ["Ga", 0.4787, 0.155, 0.904], ["Ga", 0.5455, 0.7563, 0.8684], ["O", 0.1479, 0.768, 0.5539], ["O", 0.1874, 0.408, 0.6808], ["O", 0.4127, 0.4558, 0.8268], ["O", 0.682, 0.8484, 0.7083], ["Ga", 0.83, 0.9112, 0.52], ["O", 0.28, 0.1591, 0.6798], ["Ga", 0.423, 0.6565, 0.6271], ["Ga", 0.4439, 0.5858, 0.5342], ["O", 0.7923, 0.2609, 0.9211], ["O", 0.3082, 0.5468, 0.7616], ["O", 0.1703, 0.2397, 0.9455], ["O", 0.5491, 0.6999, 0.6563], ["Ga", 0.2217, 0.5509, 0.6572], ["Ga", 0.1975, 0.7722, 0.6053], ["Ga", 0.2223, 0.2736, 0.6542], ["O", 0.5255, 0.5016, 0.4975], ["O", 0.9318, 0.8545, 0.5584], ["O", 0.1377, 0.4098, 0.602], ["O", 0.4367, 0.3951, 0.7355], ["O", 0.3629, 0.3557, 0.4601], ["O", 0.5555, 0.9191, 0.6208], ["O", 0.793, 0.635, 0.6826], ["O", 0.0189, 0.8206, 0.9457], ["O", 0.3741, 0.8951, 0.5469], ["O", 0.3278, 0.6615, 0.5138], ["Ga", 0.6649, 0.49, 0.7462], ["O", 0.7551, 0.6108, 0.7624], ["O", 0.4826, 0.0866, 0.5747], ["O", 0.3007, 0.2129, 0.5344], ["Ga", 0.2584, 0.6632, 0.7921], ["Ga", 0.0397, 0.5228, 0.5896], ["O", 0.1358, 0.64, 0.6228], ["Ga", 0.0556, 0.8683, 0.6728], ["O", 0.3433, 0.6182, 0.6818], ["Ga", 0.5529, 0.4925, 0.8478], ["Ga", 0.8624, 0.8203, 0.6055], ["O", 0.5428, 0.9895, 0.493], ["O", 0.6919, 0.1057, 0.5627], ["O", 0.3327, 0.1935, 0.9027], ["O", 0.2295, 0.433, 0.8876], ["O", 0.5702, 0.1165, 0.8609], ["Ga", 0.0369, 0.4322, 0.699], ["O", 0.1031, 0.0224, 0.8952], ["O", 0.0085, 0.8581, 0.8488], ["Ga", 0.5194, 0.1048, 0.8097], ["O", 0.8036, 0.9619, 0.627], ["Ga", 0.768, 0.8459, 0.9316], ["O", 0.6221, 0.8357, 0.9095], ["O", 0.0946, 0.9052, 0.7777], ["Ga", 0.902, 0.1758, 0.5355], ["O", 0.858, 0.9443, 0.7867], ["Ga", 0.6683, 0.5678, 0.4922], ["Ga", 0.7692, 0.727, 0.7258], ["O", 0.6753, 0.3364, 0.723], ["O", 0.6549, 0.6328, 0.4455], ["Ga", 0.0744, 0.8976, 0.5376], ["Ga", 0.6777, 0.9786, 0.5944], ["Ga", 0.5649, 0.8452, 0.6706], ["Ga", 0.6835, 0.6289, 0.6441], ["O", 0.9886, 0.4677, 0.7478], ["O", 0.1501, 0.1381, 0.4672], ["O", 0.7054, 0.8829, 0.5514], ["O", 0.812, 0.8496, 0.9824], ["O", 0.9578, 0.3883, 0.6564], ["O", 0.6925, 0.1158, 0.9859], ["Ga", 0.7551, 0.6024, 0.8183], ["O", 0.3029, 0.9539, 0.9282], ["O", 0.827, 0.7762, 0.8892], ["Ga", 0.0889, 0.683, 0.9279], ["O", 0.0981, 0.6604, 0.7903], ["O", 0.8706, 0.7135, 0.8173], ["O", 0.5586, 0.6233, 0.9773], ["O", 0.6068, 0.64, 0.8396], ["O", 0.2831, 0.2695, 0.7769], ["O", 0.7299, 0.6035, 0.5406], ["Ga", 0.675, 0.3016, 0.8185], ["Ga", 0.4551, 0.8958, 0.9359], ["O", 0.5566, 0.733, 0.5145], ["Ga", 0.8514, 0.8556, 0.8407], ["Ga", 0.9631, 0.8983, 0.7529], ["O", 0.9616, 0.9647, 0.7014], ["Ga", 0.1586, 0.1568, 0.5199], ["O", 0.3538, 0.4376, 0.9594], ["O", 0.1171, 0.905, 0.6237], ["O", 0.7278, 0.7421, 0.6077], ["O", 0.5665, 0.5779, 0.7216], ["O", 0.7975, 0.5287, 0.8625], ["Ga", 0.489, 0.5145, 0.9456], ["Ga", 0.6388, 0.9866, 0.8854], ["O", 0.8786, 0.1805, 0.6709], ["Ga", 0.7594, 0.0522, 0.8021], ["O", 0.8773, 0.207, 0.5891], ["O", 0.6616, 0.4496, 0.7993], ["O", 0.3058, 0.043, 0.6108], ["O", 0.9152, 0.5999, 0.6066], ["O", 0.5115, 0.6403, 0.5806], ["Ga", 0.0302, 0.9726, 0.94], ["Ga", 0.795, 0.1284, 0.9443], ["O", 0.7001, 0.4968, 0.6228], ["O", 0.1444, 0.0416, 0.9724], ["O", 0.1308, 0.6556, 0.4669], ["O", 0.5106, 0.8713, 0.8353], ["O", 0.7361, 0.9558, 0.8443], ["Ga", 0.2788, 0.8193, 0.8944], ["O", 0.3442, 0.7939, 0.6197], ["O", 0.3809, 0.8605, 0.46], ["O", 0.0979, 0.5269, 0.5363], ["Ga", 0.0037, 0.406, 0.5202], ["O", 0.8465, 0.8661, 0.4701], ["O", 0.7269, 0.0809, 0.7064], ["O", 0.7657, 0.9989, 0.9179], ["Ga", 0.5611, 0.098, 0.5293], ["O", 0.1067, 0.8965, 0.4856], ["O", 0.6953, 0.3589, 0.5654], ["Ga", 0.4016, 0.3231, 0.5098], ["O", 0.2781, 0.0275, 0.7441], ["O", 0.2324, 0.7059, 0.9229], ["Ga", 0.2149, 0.8877, 0.7457], ["O", 0.4187, 0.8631, 0.9864], ["O", 0.6191, 0.0238, 0.7792], ["Ga", 0.9633, 0.2536, 0.6323], ["O", 0.7939, 0.2276, 0.5012], ["O", 0.6582, 0.2213, 0.6416], ["Ga", 0.5342, 0.2809, 0.7393], ["Ga", 0.3731, 0.8937, 0.8162], ["Ga", 0.7347, 0.2328, 0.6865], ["O", 0.5404, 0.2453, 0.5112], ["O", 0.6355, 0.4572, 0.9431], ["O", 0.7292, 0.4275, 0.4815], ["Ga", 0.1539, 0.0487, 0.6099], ["Ga", 0.2742, 0.3355, 0.9235], ["O", 0.4797, 0.9456, 0.6998], ["O", 0.5057, 0.1438, 0.7202], ["O", 0.426, 0.7791, 0.902], ["Ga", 0.1131, 0.97, 0.8402], ["O", 0.0499, 0.5943, 0.6914], ["Ga", 0.4549, 0.8449, 0.5074], ["O", 0.8388, 0.6267, 0.9507], ["O", 0.1682, 0.82, 0.7017], ["O", 0.7783, 0.1976, 0.8109], ["Ga", 0.7216, 0.235, 0.5951], ["Ga", 0.4193, 0.5485, 0.7209], ["O", 0.3308, 0.5358, 0.616], ["Ga", 0.219, 0.0951, 0.9225], ["Ga", 0.0206, 0.7058, 0.835], ["Ga", 0.8574, 0.6229, 0.8973], ["O", 0.9403, 0.0897, 0.9569], ["O", 0.2466, 0.8871, 0.8481], ["O", 0.3721, 0.437, 0.5442], ["Ga", 0.3596, 0.1671, 0.584], ["O", 0.1243, 0.0407, 0.5558], ["O", 0.9428, 0.7877, 0.6499], ["Ga", 0.6024, 0.0115, 0.7262], ["O", 0.9232, 0.7519, 0.7367], ["O", 0.38, 0.0501, 0.8103], ["O", 0.964, 0.414, 0.469], ["Ga", 0.9351, 0.635, 0.6582], ["O", 0.1028, 0.1831, 0.6303], ["O", 0.924, 0.0372, 0.5133], ["Ga", 0.3256, 0.5299, 0.8676], ["O", 0.5287, 0.0239, 0.9255], ["O", 0.5392, 0.2571, 0.9377], ["O", 0.6153, 0.3573, 0.865], ["O", 0.3266, 0.2905, 0.613], ["Ga", 0.4113, 0.931, 0.5956], ["O", 0.0824, 0.6054, 0.9745], ["O", 0.918, 0.4324, 0.5631], ["Ga", 0.8424, 0.0288, 0.675], ["Ga", 0.7839, 0.4972, 0.5787], ["Ga", 0.008, 0.6191, 0.7466], ["Ga", 0.1795, 0.647, 0.5185], ["Ga", 0.676, 0.3226, 0.5147], ["Ga", 0.2818, 0.4198, 0.5861], ["Ga", 0.3481, 0.4002, 0.7818], ["Ga", 0.6644, 0.3318, 0.9154], ["O", 0.466, 0.5427, 0.8931], ["Ga", 0.2539, 0.1281, 0.7885], ["O", 0.0135, 0.6347, 0.8835], ["O", 0.3163, 0.8023, 0.7752], ["O", 0.2852, 0.6588, 0.8439], ["O", 0.1373, 0.1025, 0.8188], ["Ga", 0.3743, 0.0743, 0.7051], ["O", 0.0386, 0.2544, 0.5292], ["Ga", 0.6415, 0.7243, 0.5605]]}, "structure_after_r2scan": {"lattice_angstrom": [[12.012, 0.0, 0.0], [0.0, 12.012, 0.0], [0.0, 0.0, 34.148]], "sites_fractional": [["In", 0.0135, 0.0196, 0.4506], ["In", 0.2429, 0.2582, 0.432], ["In", 0.0328, 0.5389, 0.4336], ["In", 0.2129, 0.7986, 0.4463], ["In", 0.4784, 0.9833, 0.4343], ["In", 0.8147, 0.3214, 0.4453], ["In", 0.4902, 0.5039, 0.4351], ["In", 0.7398, 0.7662, 0.4332], ["P", 0.1278, 0.3893, 0.3916], ["As", 0.376, 0.1305, 0.3931], ["P", 0.1094, 0.8982, 0.3929], ["As", 0.3575, 0.6442, 0.4007], ["P", 0.6317, 0.3767, 0.3987], ["As", 0.8821, 0.1423, 0.4041], ["P", 0.6194, 0.8865, 0.391], ["As", 0.8772, 0.6367, 0.3942], ["In", 0.0054, 0.2512, 0.3521], ["In", 0.2469, 0.0015, 0.3504], ["In", 0.009, 0.7553, 0.3505], ["In", 0.2584, 0.5118, 0.3511], ["In", 0.5148, 0.2571, 0.352], ["In", 0.7542, 0.0127, 0.3533], ["In", 0.4986, 0.7443, 0.3527], ["In", 0.7454, 0.5018, 0.3527], ["P", 0.125, 0.125, 0.3078], ["As", 0.375, 0.375, 0.3078], ["P", 0.125, 0.625, 0.3078], ["As", 0.375, 0.875, 0.3078], ["P", 0.625, 0.125, 0.3078], ["As", 0.875, 0.375, 0.3078], ["P", 0.625, 0.625, 0.3078], ["As", 0.875, 0.875, 0.3078], ["In", 0.004, 0.0, 0.2638], ["In", 0.246, 0.25, 0.2638], ["In", 0.004, 0.5, 0.2638], ["In", 0.246, 0.75, 0.2638], ["In", 0.504, 0.0, 0.2638], ["In", 0.746, 0.25, 0.2638], ["In", 0.504, 0.5, 0.2638], ["In", 0.746, 0.75, 0.2638], ["P", 0.125, 0.375, 0.2198], ["As", 0.375, 0.125, 0.2198], ["P", 0.125, 0.875, 0.2198], ["As", 0.375, 0.625, 0.2198], ["P", 0.625, 0.375, 0.2198], ["As", 0.875, 0.125, 0.2198], ["P", 0.625, 0.875, 0.2198], ["As", 0.875, 0.625, 0.2198], ["In", 0.004, 0.25, 0.1759], ["In", 0.246, 0.0, 0.1759], ["In", 0.004, 0.75, 0.1759], ["In", 0.246, 0.5, 0.1759], ["In", 0.504, 0.25, 0.1759], ["In", 0.746, 0.0, 0.1759], ["In", 0.504, 0.75, 0.1759], ["In", 0.746, 0.5, 0.1759], ["P", 0.125, 0.125, 0.1319], ["As", 0.375, 0.375, 0.1319], ["P", 0.125, 0.625, 0.1319], ["As", 0.375, 0.875, 0.1319], ["P", 0.625, 0.125, 0.1319], ["As", 0.875, 0.375, 0.1319], ["P", 0.625, 0.625, 0.1319], ["As", 0.875, 0.875, 0.1319], ["In", 0.0138, 0.9925, 0.089], ["In", 0.248, 0.2514, 0.0847], ["In", 0.0054, 0.4923, 0.0854], ["In", 0.2393, 0.7509, 0.0896], ["In", 0.4967, 0.0082, 0.0889], ["In", 0.7494, 0.2519, 0.0862], ["In", 0.5083, 0.4909, 0.0862], ["In", 0.7484, 0.7458, 0.0907], ["P", 0.1179, 0.362, 0.0371], ["As", 0.3786, 0.124, 0.0373], ["P", 0.1059, 0.8495, 0.0438], ["As", 0.353, 0.6088, 0.048], ["P", 0.6348, 0.3781, 0.0387], ["As", 0.897, 0.1283, 0.0466], ["P", 0.6182, 0.8696, 0.0516], ["As", 0.8525, 0.6085, 0.0447], ["In", 0.0461, 0.1927, 0.9891], ["In", 0.2551, 0.957, 0.0091], ["In", 0.9452, 0.7291, 0.9921], ["In", 0.2171, 0.5138, 0.9963], ["In", 0.5508, 0.2195, 0.9979], ["In", 0.7609, 0.9843, 0.0163], ["In", 0.4858, 0.7458, 0.0147], ["In", 0.7135, 0.545, 0.9864], ["O", 0.5281, 0.2573, 0.7931], ["Ga", 0.4665, 0.1552, 0.9044], ["Ga", 0.5323, 0.7599, 0.867], ["O", 0.1271, 0.7755, 0.5532], ["O", 0.1691, 0.42, 0.6812], ["O", 0.3908, 0.4636, 0.8298], ["O", 0.6605, 0.8567, 0.7087], ["Ga", 0.8132, 0.9184, 0.5202], ["O", 0.2691, 0.1885, 0.6822], ["Ga", 0.405, 0.6647, 0.6268], ["Ga", 0.4321, 0.6001, 0.5329], ["O", 0.7835, 0.2641, 0.9204], ["O", 0.2922, 0.5536, 0.7624], ["O", 0.1561, 0.2395, 0.9437], ["O", 0.5286, 0.708, 0.6567], ["Ga", 0.2051, 0.5613, 0.6582], ["Ga", 0.176, 0.7782, 0.6044], ["Ga", 0.2038, 0.2889, 0.6517], ["O", 0.5143, 0.508, 0.4985], ["O", 0.9143, 0.8666, 0.5594], ["O", 0.1287, 0.4105, 0.6029], ["O", 0.4193, 0.4026, 0.7379], ["O", 0.3584, 0.3629, 0.4595], ["O", 0.5348, 0.9244, 0.6208], ["O", 0.7734, 0.6455, 0.6825], ["O", 0.0265, 0.8158, 0.9444], ["O", 0.3539, 0.908, 0.547], ["O", 0.3117, 0.6752, 0.515], ["Ga", 0.6496, 0.4963, 0.7444], ["O", 0.7322, 0.6212, 0.7615], ["O", 0.4712, 0.0927, 0.5748], ["O", 0.2933, 0.2225, 0.5346], ["Ga", 0.2434, 0.6737, 0.7905], ["Ga", 0.0266, 0.5213, 0.5907], ["O", 0.1197, 0.6436, 0.6219], ["Ga", 0.0357, 0.8761, 0.6706], ["O", 0.3238, 0.6283, 0.6836], ["Ga", 0.5287, 0.4973, 0.8506], ["Ga", 0.8373, 0.8343, 0.605], ["O", 0.5286, 0.9949, 0.4937], ["O", 0.6783, 0.1127, 0.5614], ["O", 0.321, 0.1947, 0.9026], ["O", 0.2136, 0.44, 0.8901], ["O", 0.554, 0.1175, 0.8607], ["Ga", 0.0183, 0.4422, 0.6984], ["O", 0.0849, 0.0286, 0.8937], ["O", 0.9915, 0.8647, 0.8449], ["Ga", 0.5019, 0.1127, 0.8096], ["O", 0.7786, 0.9713, 0.6275], ["Ga", 0.7579, 0.8515, 0.9291], ["O", 0.6168, 0.836, 0.905], ["O", 0.0788, 0.9109, 0.7738], ["Ga", 0.895, 0.1786, 0.5348], ["O", 0.8379, 0.9485, 0.7841], ["Ga", 0.6596, 0.5698, 0.4941], ["Ga", 0.7502, 0.7368, 0.7259], ["O", 0.6563, 0.3424, 0.7214], ["O", 0.638, 0.6332, 0.4471], ["Ga", 0.0551, 0.9077, 0.5366], ["Ga", 0.6536, 0.9904, 0.5944], ["Ga", 0.5447, 0.8531, 0.6708], ["Ga", 0.6613, 0.6337, 0.645], ["O", 0.965, 0.4775, 0.7467], ["O", 0.1467, 0.1445, 0.467], ["O", 0.6901, 0.8892, 0.5536], ["O", 0.8104, 0.8524, 0.9789], ["O", 0.9445, 0.3922, 0.6554], ["O", 0.6892, 0.1186, 0.9855], ["Ga", 0.7372, 0.6005, 0.8175], ["O", 0.2807, 0.9486, 0.9189], ["O", 0.8238, 0.7808, 0.8884], ["Ga", 0.0861, 0.6753, 0.9257], ["O", 0.0834, 0.6664, 0.7892], ["O", 0.8535, 0.7151, 0.816], ["O", 0.5499, 0.6237, 0.9779], ["O", 0.5908, 0.6391, 0.8397], ["O", 0.2676, 0.277, 0.7797], ["O", 0.7164, 0.611, 0.5421], ["Ga", 0.662, 0.3093, 0.8174], ["Ga", 0.4208, 0.9026, 0.9349], ["O", 0.5365, 0.7404, 0.5161], ["Ga", 0.8344, 0.8586, 0.8386], ["Ga", 0.946, 0.9066, 0.7511], ["O", 0.9416, 0.9708, 0.6994], ["Ga", 0.1531, 0.1652, 0.5198], ["O", 0.3462, 0.4335, 0.9599], ["O", 0.1001, 0.9136, 0.6221], ["O", 0.7106, 0.7456, 0.6086], ["O", 0.5491, 0.5779, 0.7185], ["O", 0.7865, 0.5323, 0.8618], ["Ga", 0.4799, 0.5144, 0.9471], ["Ga", 0.6226, 0.9869, 0.8848], ["O", 0.8597, 0.1875, 0.6706], ["Ga", 0.7415, 0.0562, 0.801], ["O", 0.8663, 0.2084, 0.5885], ["O", 0.655, 0.4541, 0.797], ["O", 0.293, 0.0531, 0.6127], ["O", 0.8998, 0.5957, 0.6075], ["O", 0.4955, 0.6475, 0.5812], ["Ga", 0.0248, 0.9684, 0.9392], ["Ga", 0.7889, 0.1306, 0.943], ["O", 0.6847, 0.5024, 0.6237], ["O", 0.1401, 0.0392, 0.9713], ["O", 0.12, 0.6581, 0.4669], ["O", 0.4913, 0.8709, 0.8331], ["O", 0.7199, 0.9588, 0.8429], ["Ga", 0.2708, 0.8026, 0.8856], ["O", 0.3235, 0.7998, 0.6188], ["O", 0.3692, 0.8664, 0.4598], ["O", 0.0882, 0.53, 0.5376], ["Ga", 0.9933, 0.4109, 0.52], ["O", 0.8239, 0.8593, 0.4729], ["O", 0.7071, 0.0885, 0.7064], ["O", 0.7492, 0.0043, 0.9166], ["Ga", 0.5464, 0.1067, 0.5286], ["O", 0.0956, 0.9022, 0.4853], ["O", 0.6864, 0.3654, 0.5659], ["Ga", 0.3955, 0.3379, 0.5097], ["O", 0.2586, 0.0367, 0.7412], ["O", 0.2297, 0.6777, 0.9126], ["Ga", 0.1985, 0.8948, 0.742], ["O", 0.3922, 0.8666, 0.9858], ["O", 0.5996, 0.0302, 0.7789], ["Ga", 0.948, 0.2563, 0.6324], ["O", 0.7872, 0.2329, 0.5008], ["O", 0.643, 0.2207, 0.6397], ["Ga", 0.516, 0.2886, 0.7397], ["Ga", 0.3572, 0.8997, 0.8125], ["Ga", 0.7141, 0.2388, 0.6856], ["O", 0.5313, 0.255, 0.5119], ["O", 0.6257, 0.4579, 0.9427], ["O", 0.7218, 0.433, 0.4825], ["Ga", 0.1409, 0.0562, 0.6088], ["Ga", 0.2614, 0.3357, 0.9231], ["O", 0.4598, 0.9559, 0.6987], ["O", 0.4882, 0.1524, 0.72], ["O", 0.416, 0.7806, 0.9019], ["Ga", 0.098, 0.9761, 0.8401], ["O", 0.0291, 0.6041, 0.6907], ["Ga", 0.4362, 0.8542, 0.5083], ["O", 0.8342, 0.6242, 0.9495], ["O", 0.151, 0.8275, 0.6979], ["O", 0.7613, 0.2019, 0.8091], ["Ga", 0.711, 0.239, 0.5941], ["Ga", 0.4008, 0.5529, 0.7211], ["O", 0.3163, 0.5413, 0.6181], ["Ga", 0.2068, 0.0933, 0.9203], ["Ga", 0.0032, 0.7118, 0.8334], ["Ga", 0.8485, 0.6264, 0.896], ["O", 0.9316, 0.0833, 0.9566], ["O", 0.2281, 0.8869, 0.8433], ["O", 0.3571, 0.4507, 0.5433], ["Ga", 0.35, 0.1753, 0.5845], ["O", 0.1145, 0.0486, 0.5549], ["O", 0.9252, 0.7947, 0.6469], ["Ga", 0.5822, 0.0195, 0.7259], ["O", 0.9048, 0.7597, 0.7357], ["O", 0.3632, 0.0554, 0.8079], ["O", 0.9555, 0.4177, 0.4687], ["Ga", 0.9134, 0.6443, 0.6576], ["O", 0.0882, 0.1878, 0.6306], ["O", 0.9146, 0.0398, 0.5126], ["Ga", 0.3021, 0.5509, 0.8742], ["O", 0.5105, 0.0209, 0.9254], ["O", 0.5327, 0.2559, 0.9369], ["O", 0.6025, 0.3644, 0.8642], ["O", 0.3167, 0.2993, 0.6126], ["Ga", 0.3912, 0.9361, 0.5962], ["O", 0.0809, 0.6049, 0.9732], ["O", 0.9059, 0.4356, 0.5625], ["Ga", 0.8217, 0.037, 0.6749], ["Ga", 0.7735, 0.5048, 0.5805], ["Ga", 0.9887, 0.6281, 0.7461], ["Ga", 0.1634, 0.6539, 0.5191], ["Ga", 0.6701, 0.3268, 0.5153], ["Ga", 0.2724, 0.4284, 0.5859], ["Ga", 0.3316, 0.4084, 0.7845], ["Ga", 0.655, 0.3341, 0.9142], ["O", 0.4491, 0.5489, 0.8956], ["Ga", 0.236, 0.1343, 0.7867], ["O", 0.0042, 0.6373, 0.8812], ["O", 0.301, 0.8094, 0.7711], ["O", 0.2864, 0.6731, 0.8413], ["O", 0.1189, 0.1059, 0.8164], ["Ga", 0.3559, 0.0881, 0.7033], ["O", 0.0302, 0.2594, 0.5285], ["Ga", 0.6258, 0.7316, 0.5614]]}, "definitions": "The barrier for holes is the channel's valence edge less the insulator's, and that for electrons is the insulator's conduction edge less the channel's. By our own rule, the glass's valence edge passes over one filled level for every 20 anions, which in oxides usually puts it 0.2 to 0.7 eV under the highest, and with nitrogen can put it further. Its conduction edge passes over up to as many empty levels that are spread over fewer than ten atoms.", "run_times": ["r²SCAN and HSE06 on the channel's crystal in our DFT code (8 atoms): 118 s on 16 vCPUs (AMD EPYC).", "melt, quench and vibrations of the glass with PET-MAD, 6 runs (125 atoms): 2,142 to 2,286 s each on 4 vCPUs (AMD EPYC).", "r²SCAN relaxation of the glass in our DFT code, 6 runs (125 atoms): 135 to 645 s each on 16 vCPUs (AMD EPYC, Intel Xeon).", "levels of the glass in our DFT code, once with HSE06 and twice with dielectric-dependent PBE0, 6 runs (125 atoms): 434 to 827 s each on 16 vCPUs (AMD EPYC).", "melt and quench of the insulator on the channel with PET-MAD, 10 runs (275 atoms): 1,124 to 2,717 s each on 16 vCPUs (AMD EPYC, Intel Xeon).", "r²SCAN relaxation of the stack in our DFT code, 10 runs (275 atoms): 237 to 528 s each on 16 vCPUs (AMD EPYC, Intel Xeon)."]}